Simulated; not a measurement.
{"formula": "SrEuCmNbO6", "space_group": "P-1", "property": "relaxed structure and formation energy", "method": {"name": "r²SCAN", "program": "dft", "known_error": "On compounds of Pa to Cm in our tests, with or without rVV10, it missed over 50 measured formation enthalpies by 0.07 to 0.08 eV per atom and 147 volumes by 2.2% on average. Its competing phases and elements may have used any of our builds. Put on one zero, their energies agreed within 0.13 meV per atom in nine of ten, but about one magnetic run in fifty ended in another state."}, "notes": ["One compound that might be among its lowest competing phases, Eu₅Cm₁₁O₂₄ (structure by analogy, space group P1, with 40 atoms in its primitive cell), went uncalculated, so the energy above the hull may be too low.", "DFT took every step of the relaxation. No distortion of lower symmetry was looked for, except any that an order of spins or orbitals brings, so the crystal may be unstable against one.", "The hull is built from a list of measured and predicted phases of these elements, in the same method. Most of those were relaxed by a learned potential and then loosely by DFT, which in a few left the potential's cell as it was.", "In our tests the cohesive energies of 22 transition metals missed by 0.4 eV per atom on average, and a compound carries its elements' errors in proportion.", "In our tests the cohesive energies of Th to Cm missed by up to 1 eV per atom.", "The density takes Cm's mass number as 247.", "A label such as Cm1 counts that element's sites, in the structure's order.", "Our list of phases has no other structure of this formula, so none was compared.", "Nearly all the compounds of Cm from which the hull is built are copies of like elements' compounds, so a missing competing phase is likelier than usual.", "r²SCAN can make the volume of a compound of divalent Eu 5% too small.", "Curium has no stable isotope, so this crystal is radioactive.", "r²SCAN can choose the wrong magnetic order, or give one to a crystal that really has none."], "caution": "Some of these results are doubtful; see the notes after them.", "values": {"formation_energy_eV_per_atom": -3.26, "energy_above_hull_meV_per_atom": 10, "cohesive_energy_eV_per_atom": 6.38, "band_gap_eV": 0.31, "gap_is_direct": false, "least_direct_gap_eV": 0.35, "density_g_per_cm3": 7.74, "volume_Å3_per_atom": 14.49, "magnetic_order": "ferrimagnetic", "kind_of_order_is_decided_in_this_method": false, "net_moment_μB_per_formula_unit": 7.0, "dimensions_of_bonding": 3, "is_polar": false, "nearest_neighbours_Å": {"Nb–O": 2.0, "Cm–O": 2.32, "Eu–O": 2.46, "Sr–O": 2.48}, "neighbours": {"Sr": "8 O at 2.48 to 2.99 Å [2 more O at 3.45 to 3.53 Å]", "Eu": "8 O at 2.46 to 3.01 Å [1 more O at 3.47 Å]", "Cm1 and Cm2": "6 O at 2.32 to 2.34 Å [CmO₆ octahedron, angles 86 to 94°]", "Nb1 and Nb2": "6 O at 2.00 to 2.02 Å [NbO₆ octahedron]", "O1 and O6": "1 Nb at 2.01 Å, 1 Cm at 2.32 to 2.33 Å, 1 Eu at 2.46 to 2.55 Å and 1 Sr at 2.48 to 2.61 Å", "O2 and O3": "1 Nb at 2.00 to 2.01 Å, 1 Cm at 2.32 to 2.34 Å, 2 Sr (1 at 2.50 to 2.51 and 1 at 2.94 to 2.99 Å) and 1 Eu at 2.72 to 2.76 Å", "O4 and O5": "1 Nb at 2.00 to 2.02 Å, 1 Cm at 2.32 to 2.34 Å, 2 Eu (1 at 2.48 to 2.49 and 1 at 2.97 to 3.01 Å) and 1 Sr at 2.76 to 2.77 Å"}, "shortest_distances_of_other_pairs_Å": {"Eu–Nb": 3.39, "Sr–Cm": 3.4, "Eu–Cm": 3.41, "Sr–Nb": 3.43}, "lowest_mixture_of_other_formulas": [{"formula": "Eu3NbO6", "space_group": "P2_1/c", "share_of_atoms": 0.333, "formation_energy_eV_per_atom": -3.247, "structure_is_from": "the Materials Project"}, {"formula": "Sr2CmNbO6", "space_group": "P2_1/c", "share_of_atoms": 0.333, "formation_energy_eV_per_atom": -3.266, "structure_is_by_analogy": true}, {"formula": "Cm2O3", "space_group": "Ia-3", "share_of_atoms": 0.167, "formation_energy_eV_per_atom": -3.499, "structure_is_by_analogy": true}, {"formula": "SrNbO3", "space_group": "Pnma", "share_of_atoms": 0.167, "formation_energy_eV_per_atom": -3.095, "structure_is_from": "the Materials Project"}], "energy_above_that_mixture_meV_per_atom": 10}, "structure": {"cell": {"a": 5.827, "b": 5.983, "c": 8.314, "alpha": 90.2, "beta": 90.37, "gamma": 89.98}, "sites": [["Sr", "2i", 0.0114, 0.5471, 0.7512], ["Eu", "2i", 0.484, 0.0505, 0.7502], ["Cm", "1a", 0, 0, 0], ["Cm", "1h", 0.5, 0.5, 0.5], ["Nb", "1b", 0, 0, 0.5], ["Nb", "1e", 0.5, 0.5, 0], ["O", "2i", 0.1044, 0.0318, 0.2707], ["O", "2i", 0.1841, 0.2741, 0.5565], ["O", "2i", 0.2228, 0.313, 0.9523], ["O", "2i", 0.2752, 0.8123, 0.5528], ["O", "2i", 0.3195, 0.778, 0.9427], ["O", "2i", 0.4042, 0.5391, 0.2298]], "relaxed_in": "r²SCAN", "before_relaxation": {"source": "a guess, made by putting other elements into another crystal's structure, with its cell estimated from like compounds, by learned potentials and a fit to DFT's volumes", "space_group": "P-1", "cell": {"a": 5.835, "b": 5.988, "c": 8.354, "alpha": 90.28, "beta": 90.57, "gamma": 90}, "sites": [["Sr", "2i", 0.0108, 0.5468, 0.7503], ["Eu", "2i", 0.487, 0.0514, 0.7507], ["Cm", "1a", 0, 0, 0], ["Cm", "1h", 0.5, 0.5, 0.5], ["Nb", "1b", 0, 0, 0.5], ["Nb", "1e", 0.5, 0.5, 0], ["O", "2i", 0.1038, 0.0314, 0.2687], ["O", "2i", 0.184, 0.2794, 0.5547], ["O", "2i", 0.2207, 0.3108, 0.949], ["O", "2i", 0.2804, 0.8137, 0.5542], ["O", "2i", 0.3196, 0.7825, 0.9441], ["O", "2i", 0.4055, 0.5388, 0.2319]]}}, "notes_on_the_results": {"notes": ["Through its 8 O, Sr shares faces with 1 Cm and 1 Nb, edges with 2 Sr, 2 Eu, 2 Cm and 2 Nb, and corners with 6 Eu, 1 Cm and 1 Nb. Through its 8 O, Eu shares faces with 1 Cm and 1 Nb, edges with 2 Sr, 2 Eu, 2 Cm and 2 Nb, and corners with 6 Sr, 1 Cm and 1 Nb. Through its 6 O, Cm1 shares faces with 2 Sr, edges with 4 Eu, and corners with 2 Sr and 6 Nb. Through its 6 O, Cm2 shares faces with 2 Eu, edges with 4 Sr, and corners with 2 Eu and 6 Nb. Through its 6 O, Nb1 shares faces with 2 Sr, edges with 4 Eu, and corners with 2 Sr and 6 Cm. Through its 6 O, Nb2 shares faces with 2 Eu, edges with 4 Sr, and corners with 2 Eu and 6 Cm.", "The formation energy is relative to fcc Sr (ferromagnetic in r²SCAN, unlike the real metal; the moments lower that metal by about 8 meV per Sr atom), distorted bcc Eu (antiferromagnetic in r²SCAN), antiferromagnetic distorted double hcp Cm, bcc Nb and O₂ molecules.", "The relaxed crystal is itself among the listed phases, one built by analogy with a form of SrSmEuNbO₆.", "The magnetic order is undecided, since the lowest states are too close to rank with confidence.", "The band gap runs from the top of the valence bands at Γ in the majority spin to the bottom of the conduction bands at Γ in the other. The least direct gap within one spin lies at Γ. r²SCAN puts europium's filled 4f states too high, so the real gap may be much wider than r²SCAN's.", "Its bands and formation energy have no values with spin–orbit coupling, since the further runs for that didn't find the crystal's magnetic state again. In r²SCAN their gaps are 0.14 eV with it and 0.30 eV without it, on their own k-mesh."]}, "run_times": {"relaxation_and_ground_state": ["r²SCAN single point, 35 runs (spin-polarised): from 2.2 min (40 atoms, 32 k-points, light settings) to 1.9 h (20 atoms, 160 k-points) on 16 vCPUs, summing to 17 h.", "r²SCAN single point, 2 runs (20 atoms, spin-polarised): 98 min (288 k-points) and 2.5 h (192 k-points) on 32 vCPUs (Intel Xeon).", "r²SCAN relaxation, with its SCF unconverged, 4 runs (20 atoms, spin-polarised): from 4.2 min (64 k-points) to 12 min (160 k-points) on 16 vCPUs (Intel Xeon), summing to 34 min.", "r²SCAN relaxation (20 atoms, 64 k-points, spin-polarised, 7 steps): 21 min on 16 vCPUs (Intel Xeon).", "r²SCAN relaxation, 4 runs (20 atoms, spin-polarised): from 22 min (140 k-points, 4 steps) to 87 min (288 k-points, 8 steps) on 32 vCPUs (Intel Xeon), summing to 4.0 h.", "r²SCAN single point, with its SCF unconverged, 5 runs (spin-polarised): from 11 min (20 atoms, 192 k-points) to 2.6 h (20 atoms, 160 k-points) on 16 vCPUs (Intel Xeon), summing to 6.2 h.", "r²SCAN single point, unfinished (40 atoms, 80 k-points, spin-polarised): 5.0 h on 32 vCPUs (Intel Xeon).", "r²SCAN single point with band energies, 4 runs (20 atoms, spin-polarised): from 2.3 min (64 k-points, bands at 38 k-points) to 19 min (64 k-points, bands at 242 k-points) on 16 vCPUs, summing to 44 min.", "r²SCAN single point with band energies (20 atoms, 64 k-points, bands at 242 k-points, spin-polarised): 3.6 min on 32 vCPUs (Intel Xeon).", "r²SCAN+SOC single point with band energies, with its SCF unconverged, 2 runs (20 atoms, 36 k-points): 59 min (bands at 12 k-points) and 63 min (with a search for the band edges over many further k-points) on 16 vCPUs (Intel Xeon).", "r²SCAN+SOC single point with band energies, 2 runs (20 atoms, 36 k-points): 3.6 min (bands at 12 k-points) and 17 min (with a search for the band edges over many further k-points) on 16 vCPUs (AMD EPYC).", "Together these used 861 vCPU-hours."]}}